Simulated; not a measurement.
{"material": "amorphous SiO₂/largely crystalline HfO₂ with an oxide layer of 75% La and 25% Nb", "family": "dipole layers between amorphous silica and largely crystalline hafnia", "design": {"dopant": "Nb", "codopant": "La", "share": 75}, "added_cations_1e14_per_cm2": {"La": 5.44, "Nb": 1.81}, "method": "Learned potentials made this structure. NEP89 quenched the two films, and PET-MAD relaxed them, and then, with every mass set to 25 u, melted the middle of the stack at 5000 K, held it at 3200 K for 4.5 ps, cooled it to 1400 K in 9 ps and then to 100 K, and relaxed it. r²SCAN at 500 eV (PAW, Γ point, dipole correction) then relaxed it for up to 12 steps, towards 0.12 eV/Å. Atoms tagged 0 stayed where the potentials put them, and those tagged 2 moved as one body. The undoped stacks' and crystalline oxides' values were calculated beforehand in the DFT code, with the same PAW files. A threshold shift is the vacuum step of a blank, which is the same stack with a layer of HfO₂, less this stack's.", "check_against_measurements": "This method missed its check: for six elements, differences between mean shifts were 0.32 V off, where 0.25 was allowed and predicting no change gives 0.44. That supports a large change's direction, and not its size. The other quantities are unchecked. No measured shift was compared for Nb.", "limits": "There is no silicon channel, gate metal or fixed charge, and the layer was put at the interface by hand. The potentials have no explicit long-range electrostatics. PET-MAD's energies favour large dipoles more than r²SCAN's do, so it probably exaggerates differences between layers. The slab's free faces can set its gap. The melt's height is fixed by an assumed volume for each oxide, which the added thickness mostly repeats.", "note": "This is one small glass. Its step scatters from glass to glass by 0.6 to 1.2 V, depending on the layer, so only the mean of many is a prediction. A state's shares are as the DFT code divides it among the atoms, and another division would give other shares.", "zero_of_the_shifts": "The blank only adds HfO₂ to HfO₂, which should shift nothing, yet its vacuum step lies 0.26 ± 0.05 V from that of the stack with no layer, for an unknown cause. So the zero of these shifts is unsure by about that much, and those from the blank were mostly more negative than the measured ones.", "threshold_shift_of_all_cells_V": {"mean": -0.548, "standard_error": 0.065, "cells": 128, "mean_from_the_stack_with_no_layer": -0.283}, "r2SCAN": {"vacuum_step_hafnia_less_silica_eV": 0.428, "slab_gap_eV": 3.177, "highest_filled_state_shares": {"O": 0.95, "Si": 0.0, "Hf": 0.05, "Nb": 0.0, "La": 0.0}, "lowest_empty_state_shares": {"O": 0.34, "Si": 0.0, "Hf": 0.03, "Nb": 0.58, "La": 0.05}, "threshold_shift_V": -2.289, "largest_force_left_eV_per_angstrom": 0.096, "dopants": {"La": {"effective_coordination_number": 5.24, "oxygen_bond_angstrom": 2.405, "share_of_its_oxygens_on_Si": 0.24, "share_of_its_oxygens_on_Hf": 0.72}, "Nb": {"effective_coordination_number": 5.35, "oxygen_bond_angstrom": 1.96, "share_of_its_oxygens_on_Si": 0.1, "share_of_its_oxygens_on_Hf": 0.8}}, "Si_O_Si_bridges": 44, "oxygens_on_one_Si": 8, "O_O_bonds": 0}, "structure_from_the_learned_potentials": {"cell_angstrom": [10.5, 10.5, 29.0], "elements": "O O O O Si O Si O O O O O Si O O Si Si Si O Si Si O O O Si O Si O O Si O O O Si O O O O O Si Si O O Si O O O O O Si Si O O O O O O Si Si O Si O O O Si Si O O Si O O Si O Hf Hf O O O O O O O O O O O O Hf O O Hf Hf O O O Hf Hf O O Hf O Hf Hf O Hf Hf Hf Hf O O Hf O Hf O O O O O O O O O O Hf O O O O Hf Hf Hf Hf O O O O Hf O Hf O O Hf O O Nb O La O O La O Nb O La O O O O La O La O O La O O", "tags": "0100111100100001010001101111000100100000111011001000101111110001101011012121122222111221122212221112111211211122221211112111212221121222222121111111111111111111111111", "positions_angstrom": [[7.958, 3.794, 7.396], [6.24, 9.1, 9.876], [5.118, 6.359, 5.096], [9.864, 5.05, 5.845], [2.907, 9.655, 9.348], [0.885, 2.776, 9.614], [3.288, 4.393, 10.682], [9.499, 8.15, 12.728], [9.252, 0.925, 7.548], [0.346, 1.408, 5.414], [1.619, 0.953, 15.987], [6.62, 9.999, 7.41], [1.799, 3.466, 8.358], [5.679, 4.941, 7.185], [5.818, 0.955, 5.237], [8.154, 8.08, 11.858], [1.825, 1.175, 6.092], [6.768, 6.705, 14.133], [1.164, 7.209, 6.303], [4.845, 2.131, 5.788], [5.746, 4.946, 5.552], [6.547, 3.443, 9.442], [4.761, 3.758, 11.218], [1.703, 10.051, 6.098], [0.975, 1.286, 10.365], [5.274, 6.757, 14.672], [7.552, 3.592, 13.584], [6.511, 2.592, 14.349], [5.318, 7.782, 7.426], [0.31, 5.913, 6.877], [3.46, 8.271, 5.751], [0.812, 1.269, 11.968], [8.858, 8.914, 8.576], [5.643, 9.071, 8.359], [5.804, 4.379, 16.399], [2.117, 8.838, 8.176], [7.311, 4.863, 5.087], [4.976, 3.59, 5.036], [1.847, 2.175, 7.38], [2.095, 8.552, 6.578], [9.593, 7.554, 9.205], [5.819, 0.165, 16.21], [7.876, 0.672, 9.672], [9.296, 1.217, 5.918], [7.634, 7.686, 20.185], [3.173, 3.843, 9.144], [4.357, 10.012, 8.677], [9.771, 6.56, 7.902], [6.976, 7.272, 12.616], [6.4, 3.652, 7.869], [5.002, 7.804, 5.826], [8.697, 2.614, 5.342], [8.536, 7.307, 10.453], [8.28, 0.032, 5.368], [10.414, 0.21, 9.746], [7.62, 9.657, 11.838], [7.258, 5.139, 14.078], [9.103, 0.019, 8.84], [6.84, 10.437, 10.644], [1.001, 9.002, 14.147], [6.719, 10.214, 5.773], [3.318, 1.574, 5.514], [5.481, 2.404, 7.298], [1.357, 7.0, 12.362], [1.917, 7.265, 10.838], [8.514, 4.124, 5.9], [2.401, 0.59, 9.899], [6.064, 8.851, 5.148], [6.152, 2.941, 10.893], [2.833, 8.594, 10.604], [1.253, 4.799, 7.609], [0.348, 7.693, 13.53], [6.298, 2.423, 22.14], [8.827, 9.407, 19.798], [7.763, 2.42, 23.533], [1.639, 2.574, 14.127], [4.91, 2.152, 18.102], [1.045, 5.923, 22.144], [1.046, 9.427, 22.14], [1.048, 2.426, 22.15], [9.021, 9.436, 21.943], [3.81, 7.677, 23.899], [2.373, 4.113, 20.033], [7.672, 0.771, 19.748], [2.154, 5.909, 18.237], [6.616, 4.168, 23.962], [3.773, 9.437, 21.944], [8.739, 2.524, 19.884], [10.206, 7.681, 20.272], [3.808, 4.175, 23.91], [5.186, 7.671, 22.434], [7.768, 5.92, 23.532], [7.698, 4.166, 19.766], [1.371, 7.676, 23.952], [9.024, 2.424, 21.951], [5.18, 0.673, 22.432], [6.122, 0.506, 18.466], [2.526, 0.772, 19.821], [7.392, 9.314, 18.147], [10.43, 0.676, 22.435], [10.11, 0.572, 20.299], [1.012, 7.629, 18.68], [3.477, 9.451, 19.835], [6.621, 7.671, 23.958], [3.614, 5.856, 19.815], [6.22, 7.663, 18.72], [7.768, 9.424, 23.529], [3.702, 2.506, 19.779], [2.416, 7.652, 20.128], [10.022, 9.12, 18.152], [2.518, 5.923, 23.529], [6.295, 9.422, 22.144], [2.516, 2.424, 23.538], [9.055, 4.175, 23.906], [4.844, 4.2, 20.291], [1.364, 0.673, 23.962], [2.326, 2.78, 17.932], [4.759, 6.314, 18.099], [4.031, 2.178, 15.554], [10.197, 4.297, 20.334], [9.055, 0.672, 23.908], [10.024, 2.684, 18.382], [7.345, 1.881, 17.227], [8.688, 5.896, 19.813], [6.612, 0.673, 23.958], [7.583, 6.326, 18.014], [3.806, 0.676, 23.906], [1.367, 4.177, 23.964], [10.433, 7.676, 22.431], [0.889, 4.255, 18.644], [4.137, 6.024, 16.164], [10.432, 4.172, 22.438], [5.0, 0.656, 20.257], [9.022, 5.926, 21.947], [9.06, 7.677, 23.9], [3.775, 5.921, 21.946], [2.517, 9.428, 23.528], [3.773, 2.428, 21.952], [5.18, 4.169, 22.438], [10.118, 5.926, 18.25], [6.297, 5.919, 22.147], [0.887, 0.543, 13.976], [4.946, 7.61, 20.324], [3.013, 4.578, 15.339], [2.14, 2.98, 16.011], [0.601, 4.03, 16.341], [7.999, 9.891, 15.799], [10.494, 6.435, 14.49], [2.192, 9.228, 18.149], [3.855, 2.094, 13.195], [5.902, 1.272, 11.095], [5.825, 2.575, 16.308], [0.569, 7.444, 9.92], [3.555, 9.78, 15.946], [2.913, 5.991, 10.54], [2.393, 3.8, 11.862], [7.758, 7.453, 15.19], [9.579, 0.455, 14.757], [8.843, 5.519, 16.251], [3.031, 0.216, 13.735], [0.628, 4.433, 13.306], [7.245, 3.394, 11.98], [4.849, 9.332, 18.33], [0.8, 0.676, 18.236], [9.117, 3.505, 13.894], [3.117, 7.623, 16.003]]}, "structure_after_r2SCAN": {"cell_angstrom": [10.5, 10.5, 29.0], "elements": "O O O O Si O Si O O O O O Si O O Si Si Si O Si Si O O O Si O Si O O Si O O O Si O O O O O Si Si O O Si O O O O O Si Si O O O O O O Si Si O Si O O O Si Si O O Si O O Si O Hf Hf O O O O O O O O O O O O Hf O O Hf Hf O O O Hf Hf O O Hf O Hf Hf O Hf Hf Hf Hf O O Hf O Hf O O O O O O O O O O Hf O O O O Hf Hf Hf Hf O O O O Hf O Hf O O Hf O O Nb O La O O La O Nb O La O O O O La O La O O La O O", "tags": "0100111100100001010001101111000100100000111011001000101111110001101011012121122222111221122212221112111211211122221211112111212221121222222121111111111111111111111111", "positions_angstrom": [[7.958, 3.794, 7.396], [6.256, 9.104, 9.859], [5.118, 6.359, 5.096], [9.864, 5.05, 5.845], [2.907, 9.658, 9.35], [0.866, 2.769, 9.565], [3.307, 4.398, 10.66], [9.46, 8.102, 12.687], [9.252, 0.925, 7.548], [0.346, 1.408, 5.414], [1.601, 0.787, 15.792], [6.62, 9.999, 7.41], [1.799, 3.466, 8.358], [5.679, 4.941, 7.185], [5.818, 0.955, 5.237], [8.106, 8.032, 11.83], [1.825, 1.175, 6.092], [6.643, 6.651, 14.039], [1.164, 7.209, 6.303], [4.845, 2.131, 5.788], [5.746, 4.946, 5.552], [6.56, 3.438, 9.423], [4.792, 3.786, 11.178], [1.703, 10.051, 6.098], [0.978, 1.274, 10.288], [5.144, 6.759, 14.58], [7.564, 3.574, 13.513], [6.599, 2.469, 14.219], [5.318, 7.782, 7.426], [0.31, 5.913, 6.877], [3.46, 8.271, 5.751], [0.751, 1.192, 11.856], [8.858, 8.914, 8.576], [5.643, 9.071, 8.359], [5.655, 4.188, 16.197], [2.117, 8.838, 8.176], [7.311, 4.863, 5.087], [4.976, 3.59, 5.036], [1.847, 2.175, 7.38], [2.095, 8.552, 6.578], [9.589, 7.549, 9.207], [5.776, 0.046, 15.931], [7.926, 0.657, 9.701], [9.296, 1.217, 5.918], [7.608, 7.499, 19.934], [3.182, 3.851, 9.114], [4.357, 10.012, 8.677], [9.771, 6.56, 7.902], [6.892, 7.228, 12.52], [6.4, 3.652, 7.869], [5.002, 7.804, 5.826], [8.697, 2.614, 5.342], [8.512, 7.276, 10.418], [8.28, 0.032, 5.368], [10.494, 0.154, 9.628], [7.607, 9.624, 11.835], [7.053, 5.071, 13.959], [9.121, 0.005, 8.832], [6.858, 10.432, 10.65], [0.95, 8.951, 14.148], [6.719, 10.214, 5.773], [3.318, 1.574, 5.514], [5.481, 2.404, 7.298], [1.349, 6.996, 12.353], [1.915, 7.258, 10.837], [8.514, 4.124, 5.9], [2.439, 0.621, 9.865], [6.064, 8.851, 5.148], [6.174, 2.947, 10.879], [2.814, 8.603, 10.599], [1.253, 4.799, 7.609], [0.304, 7.664, 13.506], [6.275, 2.225, 21.88], [8.806, 9.209, 19.552], [7.74, 2.223, 23.273], [1.608, 2.401, 13.952], [4.853, 1.933, 17.866], [1.022, 5.725, 21.883], [1.022, 9.23, 21.88], [1.024, 2.228, 21.89], [8.998, 9.238, 21.682], [3.786, 7.479, 23.639], [2.338, 3.933, 19.789], [7.644, 0.571, 19.528], [2.168, 5.684, 17.934], [6.592, 3.971, 23.702], [3.749, 9.24, 21.684], [8.718, 2.324, 19.623], [10.191, 7.488, 20.0], [3.784, 3.977, 23.65], [5.162, 7.474, 22.174], [7.744, 5.722, 23.272], [7.681, 3.965, 19.5], [1.347, 7.478, 23.692], [9.0, 2.226, 21.691], [5.156, 0.476, 22.172], [6.089, 0.322, 18.261], [2.517, 0.56, 19.605], [7.367, 9.142, 17.903], [10.406, 0.478, 22.175], [10.079, 0.375, 20.042], [1.002, 7.432, 18.401], [3.467, 9.238, 19.581], [6.597, 7.473, 23.698], [3.601, 5.658, 19.559], [6.207, 7.483, 18.463], [7.744, 9.227, 23.269], [3.663, 2.319, 19.553], [2.385, 7.434, 19.852], [10.005, 8.935, 17.896], [2.494, 5.725, 23.269], [6.271, 9.225, 21.884], [2.493, 2.227, 23.277], [9.032, 3.977, 23.646], [4.819, 4.004, 20.014], [1.34, 0.475, 23.701], [2.323, 2.573, 17.731], [4.72, 6.176, 17.834], [3.994, 2.051, 15.312], [10.167, 4.1, 20.069], [9.031, 0.475, 23.647], [10.016, 2.476, 18.12], [7.324, 1.709, 17.053], [8.665, 5.697, 19.573], [6.589, 0.476, 23.698], [7.549, 6.118, 17.793], [3.782, 0.478, 23.646], [1.344, 3.979, 23.704], [10.409, 7.478, 22.17], [0.858, 4.058, 18.392], [3.946, 5.861, 15.972], [10.408, 3.975, 22.178], [4.979, 0.445, 20.009], [8.999, 5.728, 21.686], [9.036, 7.479, 23.639], [3.752, 5.723, 21.686], [2.493, 9.23, 23.267], [3.749, 2.23, 21.692], [5.156, 3.972, 22.177], [10.11, 5.733, 18.004], [6.273, 5.721, 21.887], [0.807, 0.461, 13.82], [4.922, 7.43, 20.058], [2.906, 4.429, 14.983], [2.167, 2.744, 15.83], [0.641, 3.857, 16.105], [7.962, 9.824, 15.592], [10.449, 6.431, 14.476], [2.191, 9.035, 17.901], [3.789, 1.92, 12.969], [5.911, 1.271, 11.067], [5.802, 2.395, 16.122], [0.566, 7.423, 9.914], [3.484, 9.533, 15.686], [2.928, 5.999, 10.53], [2.387, 3.747, 11.773], [7.67, 7.385, 15.053], [9.493, 0.471, 14.491], [8.8, 5.386, 16.03], [2.996, 0.05, 13.494], [0.816, 4.47, 13.455], [7.322, 3.38, 11.898], [4.827, 9.148, 18.052], [0.803, 0.467, 18.049], [9.111, 3.669, 13.91], [2.861, 7.404, 15.77]]}, "run_times": ["melt and quench of 2 cells with the learned potential PET-MAD, 64 runs (166 atoms): 2,450 to 6,468 s each on 4 vCPUs (AMD EPYC, Intel Xeon).", "r²SCAN relaxation, 128 runs (166 atoms): 124 to 1,191 s each on 16 vCPUs (AMD EPYC, Intel Xeon).", "HSE06 single point, 4 runs (166 atoms): 526 to 824 s each on 16 vCPUs (AMD EPYC, Intel Xeon)."]}